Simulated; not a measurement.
{"formula": "InAs", "space_group": "F-43m", "property": "an error bar on a formation energy", "method": {"name": "BEEF-vdW's ensemble, starting from the crystal as relaxed in r²SCAN+rVV10", "program": "VASP 6.6.1", "settings": {"compare": "elements"}, "run_in": "BEEF-vdW", "as_run": ["Energies in BEEF-vdW, by VASP. Each spread is one standard deviation over its ensemble of functionals, with the structures and densities held.", "The crystal was relaxed again in BEEF-vdW, and its volume grew by 7.5%."], "by_quantity": ["formation energy: BEEF-vdW, with its ensemble's spread"], "in_general": "The crystal, its elements and competing phases are relaxed in BEEF-vdW, a trained functional with an ensemble of variants (Wellendorff et al., 2012). Of our 124 nonmagnetic compounds, 65% had a measured enthalpy within one spread. BEEF-vdW's formation enthalpies were 0.18 eV per atom too shallow for insulators, 0.12 for carbides, nitrides and borides, and about right for intermetallics. The spread misses errors that all variants share, as in NiO. VASP gives the energies, their parts, forces and stresses, and ASE makes the ensemble's members from the parts. Our own scripts step the structures to their minima, take differences between phases, and work out the members' spread and shares."}, "notes": ["Energies in BEEF-vdW, by VASP. Each spread is one standard deviation over its ensemble of functionals, with the structures and densities held.", "It wasn't set against any competing phase."], "values": {"formation_energy_in_BEEF-vdW_in_eV_per_atom": -0.231, "spread_of_the_formation_energy_over_BEEF-vdW's_ensemble_in_eV_per_atom": 0.063}, "structure": {"cell": {"a": 6.083}, "sites": [["In", "4a", 0, 0, 0], ["As", "4c", 0.25, 0.25, 0.25]], "relaxed_in": "r²SCAN+rVV10", "starting_structure": "a measured one from the Crystallography Open Database"}, "notes_on_the_results": {"notes": ["The crystal was relaxed again in BEEF-vdW, and its volume grew by 7.5%.", "Formation energy: −0.231 eV per atom, with a spread of 0.063, from tetragonal In (space group I4/mmm) and grey As (space group R-3m)."], "on_the_method": {"uncertainty_of_the_calculation": {"formation energy": "0.06 eV per atom"}}}, "run_times": {"this_calculation": ["VASP, BEEF-vdW single point (2 atoms, 5×5×5 k-mesh, light settings): 10 s on 16 vCPUs (AMD EPYC).", "The learned potential PET-OMat, finite-difference Hessian to precondition DFT's relaxation, 2 runs (2 atoms): 9 s each on 4 vCPUs (AMD EPYC).", "VASP, BEEF-vdW relaxation, 2 runs (2 atoms): 76 s (1,024 k-points, 4 steps) and 76 s (12×12×12 k-mesh, 3 steps) on 16 vCPUs (AMD EPYC).", "VASP, BEEF-vdW single point with its error ensemble, 3 runs: from 17 s (2 atoms, 320 k-points) to 24 s (1 atom, 16×16×16 k-mesh) on 16 vCPUs (AMD EPYC), summing to 62 s.", "Together these used 61 vCPU-minutes."]}}